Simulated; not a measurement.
{"series": "A metal's adatom takes a ligand from the terrace and desorbs (the metal and its face: Mo on Mo(110); the element that it takes: Cl; the atoms of that element that it already has: 2; the atoms of that element on the cell's terrace: 1)", "what_changes": "its other ligands, which are O atoms", "about": "These values are gathered from the members' own records, and the series may have further members that aren't given here. A pair of members is compared in the methods that have both. The methods disagree on it if two put it in opposite orders, each by more than any stated margin, and it's otherwise too close to tell if one is within that margin. Signs are counted likewise. A percentage is null where the mean size is within the margin. Agreement between methods doesn't show that they're right.", "quantities": [{"quantity": "the reaction energy of the ligand's uptake, to the lowest adsorbed product found, in eV", "methods_and_checks": ["Plane-wave PAW DFT on slabs in the DFT code, with no zero-point terms. A learned potential proposed the structures, r²SCAN+rVV10 converged them, and any other method is a single point on those. This sort of step hasn't been checked against measurements. In a related check of 14 measured bonds of H, O, Cl and I atoms to metals, r²SCAN+rVV10 overbound by a mean 12% (28% in the four with a halogen), where RPBE erred by 5%. RPBE has no dispersion term, so can put a state that dispersion binds, as it does a large adsorbed molecule, far too high. The methods' agreement is therefore also counted without it."], "members": [{"member": "0", "note": "Its own record lists a doubt. It counts from a form of the surface 0.15 eV below the prepared one.", "r²SCAN+rVV10": 0.88, "rev-vdW-DF2": 0.95, "RPBE": 1.02}, {"member": "1", "note": "Its own record lists a doubt. One of its adsorbed product's ligands still sits in a hollow of the terrace.", "r²SCAN+rVV10": 0.43, "rev-vdW-DF2": 0.41, "RPBE": 0.5}], "agreement": {"margin": 0.03, "all methods but RPBE": {"on_each_member's_sign": {"agree": 2, "disagree": 0}, "on_each_pair's_order": {"agree": 1, "disagree": 0}}, "all methods": {"on_each_member's_sign": {"agree": 2, "disagree": 0}, "on_each_pair's_order": {"agree": 1, "disagree": 0}}, "rev-vdW-DF2 against r²SCAN+rVV10": {"on_each_member's_sign": {"agree": 2, "disagree": 0}, "on_each_pair's_order": {"agree": 1, "disagree": 0}, "mean_difference": 0.025, "mean_absolute_difference_as_percent_of_the_mean_size": 6.9, "mean_absolute_difference_in_changes_between_members_as_percent_of_their_mean_size": 20.0}, "RPBE against r²SCAN+rVV10": {"on_each_member's_sign": {"agree": 2, "disagree": 0}, "on_each_pair's_order": {"agree": 1, "disagree": 0}, "mean_difference": 0.105, "mean_absolute_difference_as_percent_of_the_mean_size": 16.0, "mean_absolute_difference_in_changes_between_members_as_percent_of_their_mean_size": 15.6}}}, {"quantity": "the desorption energy of the lowest adsorbed product found, in eV", "methods_and_checks": ["Plane-wave PAW DFT on slabs in the DFT code, with no zero-point terms. A learned potential proposed the structures, r²SCAN+rVV10 converged them, and any other method is a single point on those. This sort of step hasn't been checked against measurements. In a related check of 14 measured bonds of H, O, Cl and I atoms to metals, r²SCAN+rVV10 overbound by a mean 12% (28% in the four with a halogen), where RPBE erred by 5%. RPBE has no dispersion term, so can put a state that dispersion binds, as it does a large adsorbed molecule, far too high. The methods' agreement is therefore also counted without it."], "members": [{"member": "0", "note": "Its own record lists a doubt.", "r²SCAN+rVV10": 5.28, "rev-vdW-DF2": 5.25, "RPBE": 3.36}, {"member": "1", "note": "Its own record lists a doubt. One of its adsorbed product's ligands still sits in a hollow of the terrace.", "r²SCAN+rVV10": 5.82, "rev-vdW-DF2": 5.36, "RPBE": 3.16}], "agreement": {"margin": 0.03, "all methods but RPBE": {"on_each_member's_sign": {"agree": 2, "disagree": 0}, "on_each_pair's_order": {"agree": 1, "disagree": 0}}, "all methods": {"on_each_member's_sign": {"agree": 2, "disagree": 0}, "on_each_pair's_order": {"agree": 0, "disagree": 1}}, "rev-vdW-DF2 against r²SCAN+rVV10": {"on_each_member's_sign": {"agree": 2, "disagree": 0}, "on_each_pair's_order": {"agree": 1, "disagree": 0}, "mean_difference": -0.245, "mean_absolute_difference_as_percent_of_the_mean_size": 4.4, "mean_absolute_difference_in_changes_between_members_as_percent_of_their_mean_size": 79.6}, "RPBE against r²SCAN+rVV10": {"on_each_member's_sign": {"agree": 2, "disagree": 0}, "on_each_pair's_order": {"agree": 0, "disagree": 1}, "mean_difference": -2.29, "mean_absolute_difference_as_percent_of_the_mean_size": 41.3, "mean_absolute_difference_in_changes_between_members_as_percent_of_their_mean_size": 137.0}}}, {"quantity": "the reaction energy, to the product in the gas, in eV", "methods_and_checks": ["Plane-wave PAW DFT on slabs in the DFT code, with no zero-point terms. A learned potential proposed the structures, r²SCAN+rVV10 converged them, and any other method is a single point on those. This sort of step hasn't been checked against measurements. In a related check of 14 measured bonds of H, O, Cl and I atoms to metals, r²SCAN+rVV10 overbound by a mean 12% (28% in the four with a halogen), where RPBE erred by 5%. RPBE has no dispersion term, so can put a state that dispersion binds, as it does a large adsorbed molecule, far too high. The methods' agreement is therefore also counted without it."], "members": [{"member": "0", "note": "Its own record lists a doubt. It counts from a form of the surface 0.15 eV below the prepared one.", "r²SCAN+rVV10": 6.16, "rev-vdW-DF2": 6.2, "RPBE": 4.38}, {"member": "1", "note": "Its own record lists a doubt. One of its adsorbed product's ligands still sits in a hollow of the terrace.", "r²SCAN+rVV10": 6.25, "rev-vdW-DF2": 5.77, "RPBE": 3.66}], "agreement": {"margin": 0.03, "all methods but RPBE": {"on_each_member's_sign": {"agree": 2, "disagree": 0}, "on_each_pair's_order": {"agree": 0, "disagree": 1}}, "all methods": {"on_each_member's_sign": {"agree": 2, "disagree": 0}, "on_each_pair's_order": {"agree": 0, "disagree": 1}}, "rev-vdW-DF2 against r²SCAN+rVV10": {"on_each_member's_sign": {"agree": 2, "disagree": 0}, "on_each_pair's_order": {"agree": 0, "disagree": 1}, "mean_difference": -0.22, "mean_absolute_difference_as_percent_of_the_mean_size": 4.2, "mean_absolute_difference_in_changes_between_members_as_percent_of_their_mean_size": 577.8}, "RPBE against r²SCAN+rVV10": {"on_each_member's_sign": {"agree": 2, "disagree": 0}, "on_each_pair's_order": {"agree": 0, "disagree": 1}, "mean_difference": -2.19, "mean_absolute_difference_as_percent_of_the_mean_size": 35.2, "mean_absolute_difference_in_changes_between_members_as_percent_of_their_mean_size": 900.0}}}]}